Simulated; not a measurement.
{"formula": "CdZnTe2", "space_group": "R3m", "property": "point defect", "of": {"defect": "Al on Zn's site"}, "method": {"name": "r²SCAN+rVV10 supercell at one k-point, searched from several starting structures in PBEsol, corrected for its size, and set against HSE06's band edges", "program": "VASP 6.6.1, with our DFT code for the band edges and the permittivity, and pydefect 0.10.1 for the correction", "known_error": "Twenty donors' levels were 0.15 eV from measured ones on average, but the seven deeper than 0.1 eV were 0.4 off and the worst 1.4; formation energies were 0.5 eV off for Schottky and Frenkel pairs, nearly all in halides, and a like calculation of neutral oxygen vacancies was 0.8 eV off."}, "notes": ["Charges from +1 to −1 were calculated, in a supercell of 48 atoms whose images lie 11.8 Å apart. There, at one mean-value k-point, away from Γ, VASP relaxed twelve defect structures with PBEsol, and then, with r²SCAN+rVV10, the best at each charge that the defect held. A relaxation stops, often at its first step in the second functional, once it is predicted to gain under 4 meV more in the first or 8 meV in the second, and that gain is counted. One that runs out of steps may have up to 50 meV left. The size correction (after Kumagai and Oba) uses a static permittivity of 10.5 to 10.7 by axis.", "Only the nearest neighbours are listed, so longer bonds may be left out.", "The remaining notes are on the crystal's structure and ground state.", "The gap in r²SCAN+rVV10 is typically 20 to 30% too narrow, by our tests.", "With spin–orbit coupling a gap in r²SCAN+rVV10 is usually too narrow, so it needn't be nearer the real one than the gap without."], "values": {"host_band_gap_eV": 1.69, "stable_charges": [1, 0], "transition_levels": [{"charges": "+1/0", "above_valence_band_eV": 1.67, "below_conduction_band_eV": 0.02, "kind": "shallow donor"}], "formation_energy_with_fermi_level_at_valence_band_top_eV": {"+1": -0.75, "0": 0.92, "-1": 3.15}, "formation_energy_with_fermi_level_in_mid_gap_eV": 0.09, "growth_for_these_energies": {"favours_the_defect": "most", "chemical_potentials_from_elements_at_0_K_eV": {"Al": 0.0, "Zn": -0.12}, "in_equilibrium_with": ["the phases into which the crystal would decompose, in its place", "elemental Al", "solid CdTe from the Materials Project", "solid ZnTe from the Materials Project", "solid CdAl₂Te₄ from the Materials Project"]}}, "structure": {"cell": {"a": 4.446, "c": 21.933}, "sites": [["Cd", "3a", 0, 0, 0], ["Zn", "3a", 0, 0, 0.4977], ["Te", "3a", 0, 0, 0.128], ["Te", "3a", 0, 0, 0.6176]], "relaxed_in": "r²SCAN+rVV10", "starting_structure": "a calculated one from the Alexandria database"}, "ground_state": {"method": "r²SCAN+rVV10", "program": "our DFT code", "energy_above_hull_meV_per_atom": 21, "magnetic_order": "none"}, "notes_on_the_results": {"notes": ["Aligned by the mean electrostatic potential, HSE06's valence-band top lies 0.23 eV below r²SCAN+rVV10's, and its conduction-band bottom 0.22 eV above r²SCAN+rVV10's, whose gap is 1.23 eV with the supercell's settings. These values leave out spin–orbit coupling, which narrows the ground state's gap by 0.27 eV. Unless it is said below, a deep level stays put while those edges move, so its depth changes by that edge's shift.", "The level (+1/0) is shallow: no deeper state of its electron was found by a search that began in PBEsol, and a hydrogen-like model with a calculated band mass of 0.12 free-electron masses binds it by roughly 0.015 eV. No negative state was found to be stable in the gap (though the crossing (+1/−1) lies only 0.26 eV inside the conduction band).", "At a charge of +1, it has 4 Te at 2.63 to 2.69 Å, where Zn had 4 Te at 2.63 to 2.69 Å.", "At a charge of −1 it or the atoms near it can rearrange, but the best such structure that was found misses being stable by 0.54 eV where it comes nearest: it has 3 Te at 2.89 Å and 3 Cd at 3.08 to 3.16 Å, where Zn had 4 Te at 2.63 to 2.69 Å (of which 1 Te is now 4.20 Å away), and lies 1.8 Å off the site.", "These energies put the crystal 21 meV per atom above its competing phases of other formulas, which is within the functional's error, so it is taken as level with them, which narrows the chemical potentials' range or fixes them.", "With the Fermi level less than 0.75 eV above the valence-band top its energy is below zero, so it would form until it had pushed the Fermi level back.", "The remaining notes are on the crystal's structure and ground state.", "Another structure of this formula, one from the Materials Project in space group I-42d, lies 18 meV per atom below the crystal."]}, "run_times": {"this_property": ["Our DFT code, r²SCAN single point, 2 runs (4 atoms): 6 s (108 k-points) and 7 s (338 k-points) on 4 vCPUs (AMD EPYC).", "Our DFT code, r²SCAN single point with band energies, 3 runs (4 atoms): from 4 s (108 k-points, bands at 3 k-points) to 15 s (196 k-points, bands at 4 k-points) on 4 vCPUs (AMD EPYC), summing to 27 s.", "Our DFT code, HSE06 single point (4 atoms, 108 k-points): 17 s on 16 vCPUs (AMD EPYC).", "Our DFT code, r²SCAN DFPT Γ-point phonons, permittivity and Born charges with their ground state (4 atoms, 196 k-points, 784-point k-mesh for the density and further k-points of its own for the field's response): 33 s on 16 vCPUs (AMD EPYC).", "pydefect, finite-size charge corrections, 12 runs: 3 s each on 4 vCPUs (AMD EPYC), summing to 36 s.", "Its runs, timed or not, include those on the perfect crystal, and any on an element, but not those behind its hull of competing phases."]}}